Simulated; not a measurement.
{"reaction": "InMe2Et → InMe2 + Et", "what": "Loss of Et from ethyldimethylindium as a radical, in the gas", "ligands": {"Me": "methyl", "Et": "ethyl"}, "about": "Each species is calculated as one uncharged molecule in vacuum, in its lowest form found, whatever its form in a real solid, liquid or vapour. Molecules are chosen to fill series, and some have never been made.", "series": ["Loss of Et from MMe2Et as a radical, in the gas", "Loss of X from InMe2X as a radical, in the gas", "Loss of Et from InEtZ2 as a radical, in the gas"], "method": {"program": "The DFT code, in Gaussian basis sets, with all electrons and scalar relativity (X2C).", "structures": "Shapes, conformers and spins were searched with the learned potential OrbMol-v2. The lowest few of each spin were then relaxed in PBE0-D3(BJ), which also gave the harmonic vibrations. That used x2c-TZVPPall on C and H, and the energies' basis on other atoms.", "energies": "Single points on those structures, each with a search for lower electronic states, in x2c-TZVPPall (quadruple zeta from K on) with added diffuse functions, and with no counterpoise correction. Open shells are unrestricted, and so is a singlet where that lowers it. Each species has the spin that is lowest in ωB97M-V, which is the main method. ωB97M(2) is a double hybrid.", "CCSD(T)": "On restricted Hartree–Fock orbitals, in x2c-TZVPPall, plus MP2's change on going to x2c-QZVPPall with added diffuse functions. Hf to Hg instead have cc-pwCVTZ-PP and cc-pwCVQZ-PP, with core potentials. The valence is correlated, with any shells just under it, and the rest is frozen. It isn't extrapolated to a complete basis.", "thermal_terms": "An ideal gas at 1 bar, of rigid rotors with PBE0-D3(BJ)'s unscaled harmonic vibrations. The entropy of modes under about 100 cm⁻¹ is damped by Grimme's formula. Only one conformer counts, so entropies and free energies of floppy molecules are rough. All the methods share these terms, and the spin–orbit shift.", "charges_and_bond_orders": "Intrinsic charges and spin populations come from the DFT code's own form of intrinsic atomic orbitals, and bond orders are Wiberg–Mayer indices in similar orbitals.", "spin_orbit_coupling": "Its shift is that of self-consistent two-component PBE0, in a triple-zeta basis with spin–orbit core potentials on heavy atoms. A light degenerate radical has its first-order lowering instead, and a free F, Cl or Br atom has its hydride's shift plus that lowering (an atom's from the DFT code's built-in PBE atom)."}, "check_against_measurements": "This reaction counts as unchecked, as the check had too few cases like it. On 36 measured main-group bond enthalpies (nearly all to H, halogens or alkyls, and none of them to Ga or In), ωB97M-V is off by a mean of 10 kJ/mol (3.1%), and passes the marks that were set beforehand.", "check_of_the_search": "Of 139 random reactions that were searched again, with 2.5 times the effort and other random starts, 0 of 263 species and 2 of 32 saddles came out over 4 kJ/mol lower. The largest fall in a barrier was 41 kJ/mol (13%). The reaction enthalpies moved by a mean of 0.1 kJ/mol (0.04%). That leaves out 1 whose repeat hadn't ended.", "products_less_reactants": {"enthalpy_at_298_K_kJ_per_mol": {"ωB97M-V": 245.4, "PBE0-D3(BJ)": 231.0, "r²SCAN-D4": 213.4, "ωB97M(2)": 248.1, "CCSD(T)": 245.8}, "agreement": "The 5 values agree on its sign. They span 35 kJ/mol, or 14% of ωB97M-V's.", "its_parts_kJ_per_mol": {"ωB97M-V electronic energy": 258.2, "spin–orbit shift": 0.0, "PBE0-D3(BJ) zero-point energy": -15.4, "heating to 298 K": 2.7}, "PBE0-D3(BJ)_entropy_at_298_K_J_per_mol_K": 167, "ωB97M-V_Gibbs_energy_at_1_bar_kJ_per_mol": {"298 K": 196, "500 K": 160, "700 K": 125}, "D3(BJ)_dispersion's_part_of_PBE0's_value_kJ_per_mol": 7.6}, "the_broken_bond_in_PBE0-D3(BJ)": {"ligand": "Et", "distances_Å": {"In–C": 2.176}, "bond_order": 0.83, "relaxed_force_constant_N_per_m": 177, "ligand's_intrinsic_charge_e": -0.32, "ligand's_Bader_charge_e": -0.39, "electronic_energy_to_part_the_unrelaxed_fragments_kJ_per_mol": 279, "their_relaxation_afterwards_kJ_per_mol": {"the rest": -1, "the ligand": -35}}, "ceilings_on_the_rate": {"method": "A rough ceiling, as no path was searched: the equilibrium constant, times the rate at which the two products would rejoin if every collision of hard spheres 5 Å across did so, and at most kT/h. A barrier to rejoining, a change of spin or the need to line up makes the real rate lower, perhaps by powers of ten. It's the forward rate alone, in the high-pressure limit, so a small molecule at a reactor's pressure can be far slower, and a surface far faster. The rates aren't checked against measurements, and an error of 10 kJ/mol changes one 8-fold at 300 °C. The methods share their entropies, whose error can be tenfold too, and isn't in the spread.", "200 °C": {"log10_of_the_rate_per_s": {"ωB97M-V": -8.3, "PBE0-D3(BJ)": -6.7, "r²SCAN-D4": -4.8, "ωB97M(2)": -8.6, "CCSD(T)": -8.3}, "spread_across_methods_in_powers_of_ten": 3.8, "in_ωB97M-V": {"set_by": "the products' parting", "ΔH_kJ_per_mol": 245, "log10_of_the_prefactor_of_exp(−ΔH/RT)_per_s": 18.7}}, "300 °C": {"log10_of_the_rate_per_s": {"ωB97M-V": -3.6, "PBE0-D3(BJ)": -2.2, "r²SCAN-D4": -0.6, "ωB97M(2)": -3.8, "CCSD(T)": -3.6}, "spread_across_methods_in_powers_of_ten": 3.2, "in_ωB97M-V": {"set_by": "the products' parting", "ΔH_kJ_per_mol": 244, "log10_of_the_prefactor_of_exp(−ΔH/RT)_per_s": 18.7}}, "400 °C": {"log10_of_the_rate_per_s": {"ωB97M-V": -0.2, "PBE0-D3(BJ)": 0.9, "r²SCAN-D4": 2.3, "ωB97M(2)": -0.4, "CCSD(T)": -0.3}, "spread_across_methods_in_powers_of_ten": 2.7, "in_ωB97M-V": {"set_by": "the products' parting", "ΔH_kJ_per_mol": 243, "log10_of_the_prefactor_of_exp(−ΔH/RT)_per_s": 18.6}}}, "species": [{"species": "InMe2Et", "name": "ethyldimethylindium", "formula": "C4H11In", "spin": "singlet", "starts_relaxed": {"by the learned potential": 24, "by DFT, until clearly higher": 2}, "in_PBE0-D3(BJ)": {"bonds_to_the_centre": [{"ligand": "Me", "count": 2, "distances_Å": {"In–C": 2.166}, "bond_order": 0.85, "relaxed_force_constant_N_per_m": 184, "ligand's_intrinsic_charge_e": -0.33}, {"ligand": "Et", "count": 1, "distances_Å": {"In–C": 2.176}, "bond_order": 0.83, "relaxed_force_constant_N_per_m": 177, "ligand's_intrinsic_charge_e": -0.32}], "angles_degrees": {"C–In–C": [119, 122]}, "centre's_charge_e": {"intrinsic": 0.99, "Bader": 1.22}, "dipole_moment_D": 0.18, "highest_filled_level_eV": -6.61, "orbital_gap_eV": 5.73, "zero_point_energy_kJ_per_mol": 352.5, "entropy_at_298_K_J_per_mol_K": 428, "strongest_harmonic_infrared_bands_[cm⁻¹,km/mol]": [[492, 43], [503, 43], [684, 50], [732, 70], [3025, 62]], "atoms_Å": "In 0.000 0.000 0.000; C -1.042 0.073 1.897; H -1.972 -0.495 1.821; H -0.445 -0.356 2.702; H -1.303 1.100 2.156; C -0.718 1.199 -1.656; H -0.964 2.208 -1.322; H -1.629 0.755 -2.063; H 0.019 1.260 -2.456; C 2.477 -1.047 -1.609; C 1.740 -1.273 -0.296; H 2.862 -0.027 -1.687; H 3.331 -1.722 -1.726; H 1.825 -1.202 -2.472; H 2.407 -1.127 0.559; H 1.392 -2.308 -0.220"}}, {"species": "InMe2", "name": "dimethylindium", "formula": "C2H6In", "spin": "doublet", "⟨S²⟩_in_ωB97M-V": 0.754, "starts_relaxed": {"by the learned potential": 16, "by DFT, until clearly higher": 1}, "in_PBE0-D3(BJ)": {"bonds_to_the_centre": [{"ligand": "Me", "count": 2, "distances_Å": {"In–C": 2.196}, "bond_order": 0.87, "relaxed_force_constant_N_per_m": 154, "ligand's_intrinsic_charge_e": -0.31}], "angles_degrees": {"C–In–C": [118]}, "centre's_charge_e": {"intrinsic": 0.63, "Bader": 0.77}, "centre's_intrinsic_spin_population": 0.71, "dipole_moment_D": 0.25, "highest_filled_level_eV": -4.88, "orbital_gap_eV": 2.68, "zero_point_energy_kJ_per_mol": 181.3, "entropy_at_298_K_J_per_mol_K": 340, "strongest_harmonic_infrared_bands_[cm⁻¹,km/mol]": [[467, 48], [718, 47], [3043, 39], [3134, 24], [3164, 14]], "atoms_Å": "In 0.000 0.000 0.000; C 1.225 0.946 -1.559; H 1.843 1.720 -1.097; H 1.878 0.186 -1.992; H 0.613 1.384 -2.345; C 0.968 -0.555 1.892; H 0.259 -0.539 2.718; H 1.372 -1.564 1.794; H 1.788 0.138 2.093"}}, {"species": "Et", "name": "ethyl radical", "formula": "C2H5", "smiles": "[CH2]C", "spin": "doublet", "⟨S²⟩_in_ωB97M-V": 0.753}], "run_times": ["search over shapes, conformers and spins, with the learned potential OrbMol-v2, 3 runs (7 to 16 atoms): 14 to 80 s each on 4 vCPUs (AMD EPYC, Intel Xeon).", "PBE0-D3(BJ) relaxations and vibrations, in the DFT code (16 atoms): 161 s on 8 vCPUs (AMD EPYC).", "single points in four functionals, with PBE0's charges and bond orders, in the DFT code (16 atoms): 92 s on 8 vCPUs (AMD EPYC).", "PBE0-D3(BJ) relaxations and vibrations, in the DFT code, 2 runs (7 to 9 atoms): 20 to 76 s each on 4 vCPUs (AMD EPYC).", "single points in four functionals, with PBE0's charges and bond orders, in the DFT code, 2 runs (7 to 9 atoms): 19 to 70 s each on 4 vCPUs (AMD EPYC).", "PBE0 single points without and with spin–orbit coupling, in the DFT code, 3 runs (7 to 16 atoms): 6 to 22 s each on 4 vCPUs (AMD EPYC).", "CCSD(T) in a triple-zeta basis, and MP2 in a quadruple-zeta one, in the DFT code (16 atoms): 131 s on 16 vCPUs (AMD EPYC).", "CCSD(T) in a triple-zeta basis, and MP2 in a quadruple-zeta one, in the DFT code (9 atoms): 49 s on 8 vCPUs (AMD EPYC).", "CCSD(T) in a triple-zeta basis, and MP2 in a quadruple-zeta one, in the DFT code (7 atoms): 9 s on 4 vCPUs (AMD EPYC).", "PBE0-D3(BJ) single points of the two unrelaxed fragments, in the DFT code (9 atoms): 16 s on 4 vCPUs (AMD EPYC)."]}